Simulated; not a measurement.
{"formula": "Ta2Ir2GaSb", "space_group": "I-42d", "property": "spin–orbit splittings at the band edges", "method": {"name": "r²SCAN with spin–orbit coupling", "program": "dft", "known_error": "In our tests on 11 semiconductors with no atom heavier than tellurium, r²SCAN's split-off energies were typically 5% under the measured ones (in Carrier and Wei, arXiv:cond-mat/0403409), while its gaps are usually too narrow, and its spin splittings have had only one test against measurement (Sakano et al., arXiv:1205.3005)."}, "notes": ["The bands, and so the gap, were made self-consistent with spin–orbit coupling, with no atom moved.", "The remaining notes are on the crystal's structure and ground state.", "In an intermetallic compound, boride, carbide or silicide of a transition metal, the gap in r²SCAN can be too wide as well as too narrow."], "values": {"r²SCAN_gap_without_the_coupling_eV": 0.94, "r²SCAN_gap_with_the_coupling_eV": 0.91, "valence_top_at": "Γ", "conduction_bottom_at": "Γ", "valence_spin_splitting_meV": 0, "valence_spin_splitting_coefficient_α_eV_Å": 0.12, "conduction_spin_splitting_meV": 0, "conduction_spin_splitting_coefficient_α_eV_Å": "under 0.05"}, "structure": {"cell": {"a": 6.103, "c": 12.18}, "sites": [["Ta", "8c", 0, 0, 0.2446], ["Ir", "8d", 0.247, 0.25, 0.125], ["Ga", "4a", 0, 0, 0], ["Sb", "4b", 0, 0, 0.5]], "relaxed_in": "r²SCAN", "starting_structure": "a calculated one from the Open Quantum Materials Database"}, "ground_state": {"method": "r²SCAN", "program": "dft", "energy_above_hull_meV_per_atom": 0, "magnetic_order": "none"}, "notes_on_the_results": {"notes": ["Without the coupling, neither edge is a threefold level that lies clear of the other bands, so no split-off energy is given.", "Spins at the valence edge: the band's two branches lie within 1 meV of each other. Near Γ they part by 2αk, with a linear coefficient α of 0.12 eV Å across [0 0 1] and next to nothing along it. The two branches carry next to no spin. What they have is about 1% of a full spin, and its share on one axis, 50%, doesn't count.", "Spins at the conduction edge: the band's two branches lie within 1 meV of each other. Near Γ they have no splitting that is linear in k, or one with a coefficient under 0.05 eV Å. The fit gives about 0.033, which is too small to be resolved here."]}, "run_times": {"this_property": ["r²SCAN+SOC single point with band energies (12 atoms, 75 k-points, with a search for the band edges over many further k-points): 50 s on 16 vCPUs (AMD EPYC)."]}}